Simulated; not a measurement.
{"formula": "Na3InS3", "space_group": "C2/c", "property": "band gap under pressure", "method": {"name": "r²SCAN+rVV10, from cells of slightly less and more volume with the shape and atoms relaxed, at 0 K", "program": "our DFT code", "known_error": "In our tests of r²SCAN on nine mostly stiff crystals without moments, the gap's dE/d ln V was on average 1.0 eV from the measured one and its dE/dP 7 meV per GPa, though a soft crystal's error per GPa can be many times that."}, "notes": ["The remaining notes are on the crystal's structure and ground state.", "The gap in r²SCAN+rVV10 is typically 20 to 30% too narrow, by our tests."], "caution": "Some of these results are doubtful; see the notes after them.", "values": {"gap_slope_with_pressure_meV_per_GPa": 35.6, "gap_slope_with_log_volume_eV": -0.98, "least_direct_gap_slope_with_log_volume_eV": -0.98, "hydrostatic_bulk_modulus_GPa": 27.5}, "structure": {"cell": {"a": 15.806, "b": 13.432, "c": 7.34, "beta": 117.96}, "sites": [["Na", "4e", 0, 0.0635, 0.25], ["Na", "4e", 0, 0.7764, 0.25], ["Na", "8f", 0.0931, 0.4186, 0.046], ["Na", "8f", 0.2028, 0.0665, 0.0911], ["In", "8f", 0.1727, 0.2443, 0.598], ["S", "8f", 0.1061, 0.3895, 0.6836], ["S", "8f", 0.1166, 0.0889, 0.6751], ["S", "8f", 0.1468, 0.2352, 0.2333]], "relaxed_in": "r²SCAN+rVV10", "starting_structure": "a measured one from the Crystallography Open Database"}, "ground_state": {"method": "r²SCAN+rVV10", "program": "our DFT code", "energy_above_hull_meV_per_atom": 17, "band_gap_eV": 2.79, "magnetic_order": "none"}, "notes_on_the_results": {"notes": ["With 2% less and more volume (steps of 0.02 in ln V), and the shape and atoms relaxed, the pressure changes by +0.57 and −0.53 GPa, which is a bulk modulus of 27.5 GPa. Each 1% of volume changes a by 0.48%, b by 0.13% and c by 0.24%, and the angles too.", "The r²SCAN+rVV10 gap changes by +19 meV when squeezed and by −20 meV when stretched, so dE/d ln V is −0.98 eV and dE/dP is 35.6 meV per GPa.", "The gap stays direct, so the least direct gap has nearly the same slope.", "A slope of under 1 eV in the volume is within the method's error, so even its sign is unsure.", "The remaining notes are on the crystal's structure and ground state.", "Only estimates put some other structures of this formula higher, so one may still be lower. They rest partly on a stored DFT result in ABINIT's r²SCAN, shifted by a fit to the scale of our DFT code's r²SCAN+rVV10, and partly on a structure that a learned potential relaxed, and DFT didn't."]}, "run_times": {"this_property": ["Our DFT code, r²SCAN+rVV10 relaxation in a fixed cell, 7 runs (28 atoms, 75 k-points): from 17 s (4 steps) to 73 s (5 steps) on 16 vCPUs, summing to 4.4 min.", "Our DFT code, r²SCAN+rVV10 single point with band energies, 3 runs (28 atoms, 18 k-points): from 6 s (bands at 26 k-points) to 12 s (bands at 40 k-points) on 16 vCPUs, summing to 25 s.", "Together these used 77 vCPU-minutes."]}}